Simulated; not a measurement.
{"formula": "Au6Ga2Al", "space_group": "C2/m", "property": "optical response and colour of a metal", "method": {"name": "r²SCAN", "program": "dft", "known_error": "In our tests on 21 metals, its reflectance near 633 nm missed the measured one by 4 percentage points in the median, but by 19 to 28 in copper, TiN and AuAl₂, and in an earlier test by 38 in VN."}, "notes": ["The spectrum is that of independent particles, without local fields or spin–orbit coupling. The free electrons' damping isn't calculated, but taken as 0.1 eV. The transitions between bands are smeared by 0.1 eV, and their lifetimes, which would smooth peaks and dips, are left out.", "A reflectance is a flat surface's at normal incidence, and the colour is that of its mirror reflection in daylight. They and ε are means over polarisations. The film is free-standing and has that mean ε, and the sunlight is AM1.5G. The sphere is far smaller than the wavelength, and a value for a range is a mean over photon energy.", "r²SCAN puts the filled d bands of Au too high, so any transitions from them begin too low, in a true metal by some tenths of an eV.", "The lowest plasmon is taken as the first energy at which ε₁ rises through zero with an ε₂ under 2, or under 5 if that zero is sharp."], "structure": {"cell": {"a": 11.667, "b": 4.617, "c": 7.508, "beta": 127.48}, "sites": [["Au", "4i", 0.162, 0, 0.851], ["Au", "4i", 0.2933, 0, 0.3289], ["Au", "4i", 0.4949, 0, 0.1805], ["Ga", "4i", 0.1313, 0, 0.467], ["Al", "2a", 0, 0, 0]], "relaxed_in": "r²SCAN", "starting_structure": "a calculated one from the Alexandria database"}, "values": {"unscreened_plasma_energy_of_free_electrons_eV": 6.73, "least_unscreened_plasma_energy_over_polarisations_eV": 6.19, "polarisation_of_plasmon_and_onset": "in the direction in which the crystal conducts best", "lowest_plasmon_eV": null, "interband_onset_eV": null, "reflectance_percent": {"450 nm": 69, "550 nm": 74, "633 nm": 77, "650 nm": 77}, "permittivity_at_633_nm": {"ε1": -20, "ε2": 18}, "interband_ε2": {"0.5 eV": 64, "0.75 eV": 62, "1 eV": 52, "1.25 eV": 42, "1.5 eV": 32, "2 eV": 17, "3 eV": 8.0, "5 eV": 4.9}, "plasmonic_quality_−ε1/ε2_at_633_nm": 1.1, "colour_CIELAB": {"L*": 89, "a*": 0, "b*": 4, "C*": 4}, "sunlight_absorbed_by_an_opaque_piece_percent": 24, "daylight_through_a_10_nm_film_percent": 23, "width_of_hyperbolic_range_eV": 0.0, "absorption_of_a_small_sphere_in_water_um2_per_um3": {"400 to 700 nm": 15, "700 to 1350 nm": 2.5}, "mean_interband_ε2_from_800_to_2500_nm": 50}, "ground_state": {"method": "r²SCAN", "program": "dft", "energy_above_hull_meV_per_atom": 63, "magnetic_order": "none"}, "notes_on_the_results": {"notes": ["The free electrons' plasma energy is 6.73 eV (7.4 along b, 6.6 at 3° from c and 6.2 nearly perpendicular to the bc plane). The plasmon is given for light polarised in the direction in which the crystal conducts best. That polarisation's ε₁ first rises through zero at 9.89 eV, but with an ε₂ of 2.4 that is too damped to count as a plasmon. With such a loss a zero counts only if its width is under a fifth of its energy, and this one's width is more than that energy. That polarisation has no plasmon up to 22 eV.", "For light polarised in the direction in which the crystal conducts best, the ε₂ of the transitions between bands is already over 1 at 0.3 eV, the lowest energy that is looked at, so no onset is given.", "At 633 nm, depending on the polarisation, the reflectance runs from 74 to 79%, a contrast of 6 points by the unrounded values.", "The absorption of a small sphere of it in water has no strong, clear peak between 0.5 and 5 eV, but rises to 97 μm² per μm³ by 5 eV. The sphere's plasmon needs ε₁ near −3.5 and a small ε₂.", "From 7.66 eV to 8 eV, the highest that is looked at, ε₁ is negative for one polarisation and positive for another. But to count as hyperbolic it has to be larger in size than ε₂ in both, and no such range is 0.05 eV wide. Within that stretch it comes nearest at 7.80 eV, where ε is −0.46 + 3.0i along b and 0.08 + 3.4i perpendicular to the bc plane."]}, "run_times": {"this_property": ["r²SCAN single point with independent-particle optics (9 atoms, 400 k-points, 200-point k-mesh for the optics, 122 bands, k·p interpolation between the k-points): 2.1 min on 4 vCPUs (AMD EPYC)."]}}